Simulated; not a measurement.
{"formula": "PbPtTeO6", "space_group": "P-31c", "property": "band gap under pressure", "method": {"name": "r²SCAN, from cells of slightly less and more volume with the shape and atoms relaxed, at 0 K", "program": "dft", "known_error": "In our tests of r²SCAN on nine mostly stiff crystals without moments, the gap's dE/d ln V was on average 1.0 eV from the measured one and its dE/dP 7 meV per GPa, though a soft crystal's error per GPa can be many times that."}, "notes": ["The slopes leave out spin–orbit coupling, which can change them.", "The remaining notes are on the crystal's structure and ground state.", "In our tests on compounds of Rh, Ir, Pd, Pt or Au with oxygen or a halogen, the gap in r²SCAN was typically 30 to 50% narrower than HSE06's, which may itself be too wide.", "With spin–orbit coupling a gap in r²SCAN is usually too narrow, so it needn't be nearer the real one than the gap without."], "caution": "Some of these results are doubtful; see the notes after them.", "structure": {"cell": {"a": 5.249, "c": 10.859}, "sites": [["Pb", "2b", 0, 0, 0], ["Pt", "2c", "1/3", "2/3", 0.25], ["Te", "2d", "2/3", "1/3", 0.25], ["O", "12i", 0.0091, 0.3742, 0.6505]], "relaxed_in": "r²SCAN", "starting_structure": "a calculated one from the Alexandria database"}, "values": {"gap_slope_with_pressure_meV_per_GPa": null, "gap_slope_with_log_volume_eV": null, "least_direct_gap_slope_with_log_volume_eV": null, "hydrostatic_bulk_modulus_GPa": 100}, "ground_state": {"method": "r²SCAN", "program": "dft", "energy_above_hull_meV_per_atom": 0, "band_gap_eV": 2.1, "band_gap_with_spin_orbit_eV": 1.99, "magnetic_order": "none"}, "notes_on_the_results": {"notes": ["With 2% less and more volume (steps of 0.02 in ln V), and the shape and atoms relaxed, the pressure changes by +2.10 and −1.92 GPa, which is a bulk modulus of 100 GPa. Each 1% of volume changes a by 0.15% and c by 0.70%.", "The r²SCAN gap changes by −54 meV when squeezed and by +42 meV when stretched. Those make no single slope. The squeezed side alone gives a dE/d ln V of 2.68 eV and the stretched side 2.08, and neither counts as a result.", "The least direct gap changes by −42 meV when squeezed and by +30 meV when stretched. Those make no single slope. The squeezed side alone gives a dE/d ln V of 2.10 eV and the stretched side 1.52, and neither counts as a result."]}, "run_times": {"this_property": ["r²SCAN relaxation in a fixed cell, 5 runs (18 atoms, 196 k-points): from 5 s (2 steps) to 34 s (4 steps) on 16 vCPUs, summing to 86 s.", "r²SCAN single point with band energies, 3 runs (18 atoms, 48 k-points, bands at 35 k-points): 9 to 12 s each on 4 vCPUs (AMD EPYC), summing to 31 s.", "Together these used 25 vCPU-minutes."]}}